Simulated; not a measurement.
{"step": "Rh(CH2CHCH)(CO)2* → Rh(CO)2* + CH2CHCH*", "covered_by": "O*, 10 in the cell, or 9.9 a nm²", "face": "Rh(111)", "about": "Part of a network of reactions for the thermal atomic layer deposition of Rh on itself. The slab was cut from the crystal at rev-vdW-DF2's lattice (a = 3.811 Å), and is 6.6 Å thick, with its lowest 50% of atoms held. In rev-vdW-DF2's tests of this slab with Cl, CO and an adatom, a finer k-mesh than the energies' moved an energy of adsorption by up to 0.01 eV (0.6%), a wider cell (where the site was the same) by 0.04 eV (2.1%), and more held layers by 0.06 eV (3.0%), where the percentages are of those energies' mean size. The clean slab has no moment in rev-vdW-DF2, but r²SCAN+rVV10 has a magnetic state that is 3 meV an atom lower, which isn't used.", "method": "Plane-wave PAW DFT in our DFT code. rev-vdW-DF2 made the structures and vibrations, from starts that learned potentials proposed, and r²SCAN+rVV10, optB88-vdW and RPBE are single points on those structures. optB88-vdW is close kin to rev-vdW-DF2, so their agreement shows little. RPBE has no dispersion, so it binds large fragments too weakly, to the slab and to each other. A star marks what is adsorbed. Energies are electronic, with no zero-point energy unless they say so. PET-MAD ran with D3 dispersion. The slab is Rh64, with its lowest 32 atoms held, in a cell of 1.01 nm² by 25 Å, with a dipole correction. Its k-mesh is 2×2 shifted for structures and 3×3 shifted for energies, which are extrapolated from a Gaussian smearing of 0.2 eV. Each energy had a search for lower electronic states. rev-vdW-DF2's also tested for a magnet, and the other methods have spin only where it found one. In a bond or a structure the slab's atoms are marked (s) and the layer's (l), and z is from the slab's highest atom under the layer alone. Atoms count as bonded within 1.22 times the sum of their covalent radii plus 0.1 Å, and hollows of different stacking aren't told apart. Wavenumbers are with the slab held still, so by the reduced mass the stretch of a bond to one of its atoms is too low, by up to about half where that atom is much the lighter. The layer is held still too, so the stretch of a heavy atom's bond to one of its light atoms can be several times too low. The layer's copies are spectators, and whatever the equation names is added to them. Every structure has that same count, which stay whole on the slab but are arranged anew, and its energy is taken against the layer alone, as its own search arranged it, which needn't be the lowest way. What is added can squeeze the spectators into the rest of a small cell, which can cost more than on a wide face at this coverage. Only a metal atom that is added, bare or in a complex, may bond to spectators, and not if one of its ligands is their like. Any other bond to one counts as another species, and so as another step. Whether such a layer would form, or last at a process's temperature, isn't tested here. Each reactant and product is at its lowest found, in a cell of its own with the whole layer.", "the_layer_alone_in_rev-vdW-DF2": {"copies_by_their_bonds": {"O to 3 Rh": 10}}, "search": "The learned potential PET-MAD began 32 scans, tried tops in 64 further arrangements of the spectators, and refined the lowest. DFT tried 2 of its lowest paths, and a lower one may exist. Moves between sites, of the spectators too, are taken to be faster than the step.", "known_errors": ["Against 15 barriers of small molecules on Ru, Rh, Ir and NiAl, derived from measurements (three are those of functionals that match molecular beams, one of them RPBE), the mean absolute error was 0.41 eV (46% of the mean size) in rev-vdW-DF2, 0.50 (55%) in r²SCAN+rVV10, 0.35 (39%) in optB88-vdW and 0.16 (18%) in RPBE. On average rev-vdW-DF2 put the 7 from the gas 0.56 eV (77%) too low, the 5 splittings on the surface 0.29 eV (31%) too low and the 3 recombinations 0.28 eV (22%) too high. In rev-vdW-DF2, 29 differences between them of over 0.2 eV (0.87 on average) were 58% off, and 86% had the right sign. So rev-vdW-DF2 missed our pass mark (0.2 eV and 25%, with differences under 50% off and 85% right in sign). RPBE met it. Trends between faces are barely tested. No measured case had a halogen, a precursor or a large ligand, or was on Mo or a silicide.", "In all 26 whole reactions that were checked against tabulated enthalpies (of metal halides, carbonyls and RuO₄), all four methods put the way from the gaseous precursor to the film too far uphill, by a mean 1.6 to 1.9 eV a molecule (47% to 57% of the mean size). Their spread doesn't show this error, and how it's shared among the steps is unknown.", "That check is of clean faces. Among spectators only two values were checked, water's binding among O on Ru and CO's barrier to burning among O on Rh (with 0.44 of a layer, against the measured 0.5), and the mean absolute error was 0.18 eV (20% of the mean size) in rev-vdW-DF2, 0.33 (37%) in r²SCAN+rVV10, 0.18 (21%) in optB88-vdW and 0.27 (30%) in RPBE. These are too few for a pass.", "A lower arrangement may exist. A fragment that is no step's reactant has seldom had such a start.", "Of 161 random states and tops on covered faces, a search twice as long from another seed found one lower by over 0.1 eV for 29 (18%), by 1.12 eV at most, and only a higher one for 25. It found one for 1 of the 2 that had none.", "In 14 random cases with no spin in the narrower cells, VASP's r²SCAN+rVV10 gave the saddles' heights over their two ends within 0.008 eV of this program's on average (1.0% of their mean size), and 0.04 eV at worst."], "outcome": "The top is a saddle that was converged on DFT's forces, with a negative curvature along its mode. DFT relaxations from its two sides gave the structures before and after it. Those could stop at 0.05 eV/Å, so either may be a shelf and no true minimum.", "top_above_the_reactants_eV": {"covered": {"rev-vdW-DF2": 1.48, "r²SCAN+rVV10": 1.6, "optB88-vdW": 1.43, "RPBE": 1.34, "range": "0.26 eV, 18% of their mean size (0.17 eV without RPBE)"}, "clean": {"r²SCAN+rVV10": 0.66, "optB88-vdW": 0.65, "RPBE": 0.61}}, "top_above_the_products_eV": {"covered": {"rev-vdW-DF2": 1.56, "r²SCAN+rVV10": 1.67, "optB88-vdW": 1.56, "RPBE": 1.6, "range": "0.11 eV, 7% of their mean size (0.11 eV without RPBE)"}, "clean": {"r²SCAN+rVV10": 0.65, "optB88-vdW": 0.53, "RPBE": 0.46}}, "reaction_energy_eV": {"covered": {"rev-vdW-DF2": -0.08, "r²SCAN+rVV10": -0.07, "optB88-vdW": -0.13, "RPBE": -0.27, "range": "0.20 eV, 145% of their mean size (0.06 eV without RPBE)", "signs": "agree"}, "clean": {"rev-vdW-DF2": 0.06, "r²SCAN+rVV10": 0.01, "optB88-vdW": 0.12, "RPBE": 0.15}}, "rise_of_the_top_from_the_clean_face_eV": {"r²SCAN+rVV10": 3.47, "optB88-vdW": 3.16, "RPBE": 3.38, "signs": "agree"}, "rates": {"about": "By transition-state theory, at kT/h over the highest in free energy of the top and the two sides, with no tunnelling, diffusion or count of equivalent paths. Where two fragments meet, a constant is per site, and is to be multiplied by both coverages. The adsorbate's atoms vibrate harmonically on a rigid slab, with imaginary modes and those under 50 cm⁻¹ raised to that, which understates the entropy of what is loosely bound. They leave out the layer's own vibrations and the entropy of its arrangements.", "°C": [200, 300, 400], "forward": {"rev-vdW-DF2_zero_point_change_to_the_top_eV": -0.09, "rev-vdW-DF2_prefactor_over_the_top_at_300_°C_per_s": "8.0e+13", "log10_rate_constant_per_s": {"rev-vdW-DF2": [-0.9, 1.7, 3.6], "r²SCAN+rVV10": [-2.3, 0.6, 2.7], "optB88-vdW": [-0.4, 2.1, 4.0], "RPBE": [0.6, 3.0, 4.7], "range": [2.9, 2.4, 2.0], "range_without_RPBE": [1.9, 1.5, 1.3]}}, "backward": {"rev-vdW-DF2_zero_point_change_to_the_top_eV": -0.11, "rev-vdW-DF2_prefactor_over_the_top_at_300_°C_per_s": "3.7e+13", "log10_rate_constant_per_s": {"rev-vdW-DF2": [-2.0, 0.8, 2.8], "r²SCAN+rVV10": [-3.2, -0.2, 1.9], "optB88-vdW": [-2.0, 0.8, 2.8], "RPBE": [-2.5, 0.4, 2.4], "range": [1.2, 1.0, 0.9], "range_without_RPBE": [1.2, 1.0, 0.9]}}}, "in_rev-vdW-DF2": {"apart": {"Rh(CH2CHCH)(CO)2*": "Rh to 3 Rh; C to 1 Rh (×2)", "Rh(CO)2*": "Rh to 1 Rh; Rh to a spectator's O (×2)", "CH2CHCH*": "C to 2 Rh; C to 1 Rh (×2)"}, "along_the_path": {"before": {"eV_against_the_top_on_the_structures_mesh": -1.19, "parting_Rh1–C2_Å": 2.33, "bonded": "Rh to 3 Rh; C to 2 Rh; C to 1 Rh"}, "top": {"eV_against_the_top_on_the_structures_mesh": 0.0, "parting_Rh1–C2_Å": 3.2, "bonded": "Rh to 3 Rh; C to 2 Rh; C to 1 Rh"}, "after": {"eV_against_the_top_on_the_structures_mesh": -0.5, "parting_Rh1–C2_Å": 3.97, "bonded": "Rh to 3 Rh; C to 2 Rh; Rh to a spectator's O"}}, "at_the_top": {"bonds_to_the_slab_Å": {"Rh1–Rh(s)": [2.6, 2.78, 2.96], "C2–Rh(s)": [2.05, 2.12], "C9–Rh(s)": [2.14]}, "own_bonds_Å": {"C2–C4": 1.46, "C4–C6": 1.34, "Rh1–C9": 1.89, "C9–O10": 1.17, "Rh1–C11": 1.89, "C11–O12": 1.15}, "bader_charge_e": 0.12, "bader_charges_e": {"Rh1": 0.41, "C2": -0.23, "C4": -0.01, "C6": -0.01, "C9": 0.88, "O10": -1.06, "C11": 0.99, "O12": -1.08}, "work_function_eV": {"the_layer_alone": 6.58, "with_it": 5.88}, "wavenumbers_cm-1": "120i 8 49 72 76 93 102 133 176 183 197 263 290 323 379 408 419 465 494 503 622 701 888 921 947 1057 1165 1252 1385 1576 1834 2015 2873 2999 3006 3125", "to_the_nearest_spectators_Å": ["Rh1–O(l) 2.59", "C6–O(l) 2.74", "O10–O(l) 2.82"], "structure_Å": "Rh1 0.00 0.00 2.11; C2 -1.15 2.94 1.58; H3 -2.12 2.53 1.93; C4 -0.44 3.48 2.74; H5 -0.95 4.34 3.20; C6 0.66 2.99 3.32; H7 1.22 2.15 2.90; H8 1.05 3.41 4.25; C9 -1.85 -0.36 2.04; O10 -2.79 -0.62 2.70; C11 0.19 -0.78 3.83; O12 0.29 -1.33 4.83; Rh(s) 0.99 -0.26 -0.28; Rh(s) -0.37 1.98 -0.05; Rh(s) -1.67 -0.30 -0.09; Rh(s) -1.68 4.19 -0.03; O(l) 2.19 -0.98 1.13; O(l) 2.24 3.52 1.14; O(l) -4.19 1.25 1.12"}}, "notes": ["Rh(CH2CHCH)(CO)2* is bound differently on the clean face (Rh to 3 Rh; C to 1 Rh (×3); C to 3 Rh), so the two faces' values are of unlike states.", "On the clean face, the Rh–C distance is already 2.82 Å in the minimum before the saddle, which is past what counts as a bond."], "doubts": ["Some of these results are doubtful; see the notes after them."], "notes_on_the_results": {"doubts": ["Rh(CH2CHCH)(CO)2* on the clean face has a ligand that touches its Rh only by another atom than the usual C, which is 2.67 Å away.", "Rh(CO)2* on the clean face has a ligand that touches its Rh only by another atom than the usual C, which is 2.59 Å away."]}, "run_times": ["a search for a fragment's layers with the learned potential PET-MAD (84 atoms): 712 s on 16 vCPUs (AMD EPYC).", "anneals by molecular dynamics, and relaxations with a learned potential, and not DFT (74 atoms): 93 s on one shared H100.", "relaxations with a learned potential, and not DFT (74 atoms): 2 s on one shared H100.", "rev-vdW-DF2 relaxation of a slab in our DFT code, 5 runs (74 atoms): 32 to 48 s each on 16 vCPUs (AMD EPYC).", "rev-vdW-DF2 single point on a slab in our DFT code, with a search for lower electronic states, 4 runs (74 to 86 atoms): 20 to 321 s each on 16 vCPUs (AMD EPYC).", "a search for a fragment's poses with the learned potential PET-MAD (76 atoms): 836 s on 16 vCPUs (AMD EPYC).", "a search for a step's saddles with the learned potential PET-MAD, 2 runs (76 to 86 atoms): 1,842 to 2,132 s each on 16 vCPUs (AMD EPYC, Intel Xeon).", "a search for a fragment's poses among spectators with the learned potential PET-MAD (86 atoms): 285 s on 16 vCPUs (Intel Xeon).", "rev-vdW-DF2 search for a saddle and its ends in our DFT code, with the learned potential PET-MAD choosing the steps (86 atoms): 1,132 s on 16 vCPUs (AMD EPYC).", "r²SCAN+rVV10 single point on a slab in our DFT code, with a search for lower electronic states, 2 runs (74 to 86 atoms): 158 to 183 s each on 16 vCPUs (AMD EPYC).", "optB88-vdW single point on a slab in our DFT code, with a search for lower electronic states, 2 runs (74 to 86 atoms): 47 to 57 s each on 16 vCPUs (AMD EPYC).", "RPBE single point on a slab in our DFT code, with a search for lower electronic states, 2 runs (74 to 86 atoms): 31 to 210 s each on 16 vCPUs (AMD EPYC, Intel Xeon).", "rev-vdW-DF2 force constants of an adsorbate by finite differences in our DFT code, 2 runs (86 atoms): 1,895 to 1,985 s each on 16 vCPUs (Intel Xeon)."]}